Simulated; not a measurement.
{"material": "amorphous Zn₇₉Si₂₁ oxide", "nominal_atomic_percent": {"O": 54.75, "Si": 9.5, "Zn": 35.75}, "how_its_cells_were_made": "The learned potential PET-MAD-S 1.6 cooled 6 melts of about 100 atoms (starting temperature 3500 to 4100 K) at 77 to 90 K/ps, with its pressure corrected to DFT's, to 45% of their starting temperature, and then to 300 K in a few ps. VASP, in r²SCAN+rVV10 without spin, then relaxed each glass's atoms and volume at 0 K. Springs kept the hot anions from pairing. So fast a quench leaves more disorder than a real glass has, and the composition may really crystallise or unmix.", "cell": "Number 3 of 6. One cell's values scatter about the glass's.", "atoms_in_the_cell": {"O": 53, "Si": 9, "Zn": 35}, "structure": {"method": "A learned potential's quench, last relaxed in r²SCAN+rVV10 by our DFT code.", "cubic_cell_side_angstrom": 10.604, "positions_angstrom": {"O": [[8.81, 10.28, 1.1], [4.11, 2.14, 7.18], [8.7, 3.13, 0.82], [9.13, 5.82, 10.08], [1.62, 7.49, 3.47], [2.61, 5.94, 0.95], [7.82, 8.06, 7.57], [4.72, 9.83, 6.25], [5.39, 10.35, 0.97], [9.5, 9.08, 3.38], [10.15, 1.68, 2.78], [5.53, 4.17, 6.19], [7.0, 4.51, 9.2], [2.25, 2.44, 4.44], [8.74, 3.87, 3.72], [7.05, 10.05, 5.32], [5.06, 1.84, 4.8], [3.3, 4.78, 3.46], [10.39, 5.69, 4.74], [9.5, 1.13, 5.39], [3.09, 8.56, 0.36], [7.78, 6.18, 4.79], [5.66, 7.79, 4.88], [1.74, 0.06, 1.88], [4.37, 4.41, 10.46], [5.23, 6.76, 7.59], [2.41, 4.62, 6.85], [10.45, 5.53, 1.77], [1.83, 10.32, 4.82], [0.69, 7.38, 10.56], [10.22, 8.61, 6.01], [3.0, 7.03, 5.84], [4.01, 2.47, 2.26], [6.55, 5.31, 1.87], [4.72, 10.0, 3.66], [9.01, 7.67, 1.19], [5.94, 9.99, 8.89], [9.68, 2.51, 8.55], [3.86, 0.85, 9.77], [4.66, 7.09, 2.55], [1.4, 1.66, 7.59], [5.87, 7.24, 10.42], [6.45, 1.6, 10.12], [6.79, 1.99, 6.91], [7.05, 1.8, 2.64], [2.8, 6.63, 9.09], [0.77, 0.97, 10.08], [1.26, 3.55, 9.55], [8.69, 4.24, 6.34], [7.03, 8.63, 2.47], [0.27, 6.25, 7.61], [2.47, 9.45, 7.88], [1.62, 3.48, 2.04]], "Si": [[2.32, 7.21, 10.55], [5.6, 9.41, 4.9], [5.38, 0.36, 10.09], [10.03, 6.57, 0.6], [0.63, 2.13, 8.96], [8.91, 4.99, 4.89], [2.87, 3.22, 3.11], [5.38, 2.52, 6.21], [8.54, 8.97, 2.05]], "Zn": [[1.87, 9.27, 3.02], [4.51, 5.33, 1.75], [2.5, 10.44, 0.15], [3.59, 7.16, 4.06], [1.26, 9.41, 6.47], [5.71, 3.27, 9.94], [0.68, 1.15, 4.2], [2.36, 2.83, 6.38], [8.95, 9.83, 5.2], [5.1, 8.49, 1.32], [10.2, 3.54, 2.07], [6.56, 8.15, 8.94], [2.56, 3.84, 0.35], [10.41, 7.6, 4.26], [7.27, 5.93, 0.15], [7.06, 4.47, 7.33], [7.87, 1.33, 0.88], [3.15, 0.61, 7.95], [3.77, 8.2, 7.26], [6.38, 0.07, 7.14], [4.1, 5.47, 6.46], [6.79, 7.09, 6.27], [4.67, 6.04, 9.37], [1.29, 6.04, 6.0], [10.6, 0.59, 1.24], [8.9, 3.9, 9.68], [9.54, 7.44, 7.55], [8.9, 2.28, 6.79], [3.55, 0.58, 4.86], [7.33, 3.69, 2.28], [5.26, 1.05, 2.66], [8.5, 1.76, 3.86], [1.6, 5.72, 2.62], [6.59, 6.86, 3.23], [1.51, 5.2, 8.54]]}}, "density": {"method": "The volume that VASP's r²SCAN+rVV10 gave after the learned potential's quench.", "known_error": "It was 4% from the measured density (root mean square) in 45 oxide glasses and dense films.", "g_per_cm3": 4.72}, "thermal_conductivity": {"method": "Calculated by the harmonic theory of Allen and Feldman, in r²SCAN+rVV10 without spin, by our plane-wave PAW DFT code. That relaxed the cell's atoms again at its volume, to 0.003 eV/Å, and found its force constants by perturbation theory, at 500 eV and Γ. They were interpolated to 4×4×4 wavevectors, with the long-ranged forces of the Born charges. A mode's diffusivity sums its couplings to the others by the heat flux, and we gave that sum's delta function a Gaussian's standard deviation of 1.1 meV, which is four spacings of the lower half of the modes. The modes have Bose–Einstein statistics, and the structure is frozen at every temperature. Anharmonicity, the long free paths of sound waves, any electrons' heat and a film's interfaces are left out.", "known_error": "It usually reads low, and it failed its check on films. For about 55 bulk oxide glasses at room temperature, it gave a median 0.8 of the measured value, and 0.65 to 1.1 for eight in ten. About a quarter of those were measured as diffusivities, which we multiplied by our own heat capacities. For 19 oxide and nitride films the median was 0.8 too, but that range was 0.5 to 1.6, and it predicted the changes between one laboratory's films no better than assuming none. In–Zn and In–Ga–Zn oxides read 0.45 to 0.75, and no oxide of Hf or Zr could be checked. Other temperatures are nearly unchecked, and the cold values can be much lower still, as Si₃N₄'s was at 100 K.", "at_300_k_w_per_m_k": 0.666, "along_x_y_and_z_at_300_k_w_per_m_k": [0.695, 0.714, 0.59], "by_temperature_w_per_m_k": {"100 K": 0.417, "150 K": 0.522, "200 K": 0.589, "250 K": 0.634, "300 K": 0.666, "400 K": 0.706, "500 K": 0.729, "600 K": 0.743}}, "dielectric_response": {"method": "Perturbation theory in r²SCAN+rVV10 by our DFT code, on a shifted 2×2×2 mesh, with the ions' part from the harmonic modes at Γ. One soft mode can dominate that part in a cell.", "known_error": "These weren't themselves checked against measurements. In 356 oxide cells both constants were a median 2% above those of a method in VASP, whose static constant erred by about 25% against measured oxides. That one was 1.6 to 1.8 times too high for five of nine films with much La or Zr, and only 0.4 to 0.6 of the four highest measured constants, those of Nb₂O₅, SrTa₂O₆, LaLuO₃ and a bismuth borate.", "electronic_dielectric_constant": 3.45, "static_dielectric_constant": 10.7, "mean_born_charges_e": {"O": -1.89, "Si": 3.17, "Zn": 2.05}}, "run_times": ["r²SCAN+rVV10 relaxation, perturbation theory with a field and Allen–Feldman sums in our DFT code (97 atoms): 420 s on 16 vCPUs (AMD EPYC)."]}